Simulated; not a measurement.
{"formula": "Ag2Cr2TiS6", "space_group": "P-31m", "property": "magnetic ground state among collinear orders", "method": {"name": "r²SCAN", "program": "dft", "known_error": "On insulators without a U in our tests, it told rightly whether a magnet has a net moment or is an antiferromagnet in 124 of 135, missed measured ordered moments by 0.4 μB on average, and gave an order to 9 of 22 that really have none. Its competing phases and elements may have used any of our builds. Put on one zero, their energies agreed within 0.13 meV per atom in nine of ten, but about one magnetic run in fifty ended in another state."}, "notes": ["The moments are spins alone, and a site's is that within a sphere whose radius is about 0.4 of its atom's shortest bond."], "caution": "Some of these results are doubtful; see the notes after them.", "structure": {"cell": {"a": 6.037, "c": 6.423}, "sites": [["Ag", "2c", "1/3", "2/3", 0], ["Cr", "2d", "1/3", "2/3", 0.5], ["Ti", "1b", 0, 0, 0.5], ["S", "6k", 0.3338, 0, 0.2886]], "relaxed_in": "r²SCAN", "starting_structure": "a calculated one from the Alexandria database"}, "values": {"magnetic_order": "antiferromagnetic", "kind_of_order_is_decided_in_this_method": true, "net_moment_μB_per_formula_unit": 0.0, "site_moments_μB": {"Cr": [2.75, -2.75], "S": [0.03, -0.03]}, "list_of_orders": [{"order": "the ground state's order (spins opposed in none of the Cr–Cr pairs at 3.49 Å and all at 6.42 Å)", "energy_meV_per_magnetic_atom": -2.9}, {"order": "parallel spins", "energy_meV_per_magnetic_atom": 0}, {"order": "spins opposed in 1/3 of the Cr–Cr pairs at 3.49 Å and all at 6.42 Å", "energy_meV_per_magnetic_atom": 0.4}, {"order": "spins opposed in 1/3 of the Cr–Cr pairs at 3.49 Å and none at 6.42 Å", "energy_meV_per_magnetic_atom": 1.7}, {"order": "spins opposed in all of the Cr–Cr pairs at 3.49 Å and none at 6.42 Å", "energy_meV_per_magnetic_atom": 4.7}]}, "ground_state": {"method": "r²SCAN", "program": "dft", "energy_above_hull_meV_per_atom": 24}, "notes_on_the_results": {"notes": ["By their coarse meshes of k-points, the list's energies can be several meV off.", "The crystal's relaxation began in space group C2/m with 11 atoms in the primitive cell, and ended within 0.03 Å of the higher symmetry of space group P-31m.", "Spins are parallel out to 6.04 Å, and opposed in all of the Cr–Cr pairs at 6.42 Å and in none at 6.97 Å. The spins form alternating (001) layers, 6.4 Å apart.", "This is the lowest state found from 15 collinear starts. The list's distances and energies, per Cr, are from rougher runs with fewer k-points, on the structure relaxed from parallel spins. With the two compared states relaxed and with the full k-points, this state lies 3.0 meV per Cr below parallel spins. The list leaves out further states, from +3.1 up.", "Without a U, the gap in r²SCAN of a compound with moments on an open d shell can be several times too narrow."]}}